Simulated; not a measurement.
{"material": "amorphous SiO₂/largely crystalline HfO₂ with an oxide layer of 50% Dy and 50% Pr", "family": "dipole layers between amorphous silica and largely crystalline hafnia", "design": {"dopant": "Pr", "codopant": "Dy", "share": 50}, "added_cations_1e14_per_cm2": {"Dy": 3.63, "Pr": 3.63}, "method": "Learned potentials made this structure. NEP89 quenched the two films, and PET-MAD relaxed them, and then, with every mass set to 25 u, melted the middle of the stack at 5000 K, held it at 3200 K for 4.5 ps, cooled it to 1400 K in 9 ps and then to 100 K, and relaxed it. r²SCAN in our DFT code at 500 eV (PAW, Γ point, dipole correction) then relaxed it for up to 12 steps, towards 0.12 eV/Å. Atoms tagged 0 stayed where the potentials put them, and those tagged 2 moved as one body. The undoped stacks' and crystalline oxides' values were calculated beforehand in our DFT code, with the same PAW files. A threshold shift is the vacuum step of a blank, which is the same stack with a layer of HfO₂, less this stack's. The learned potential is poor for open 4f shells, so it melted Y in place of Dy, and only the DFT relaxation tells the two apart. There Dy is trivalent, with its 4f electrons held in the core, so their levels are left out of the gap. The learned potential is poor for open 4f shells, so it melted La in place of Pr, and only the DFT relaxation tells the two apart. There Pr is trivalent, with its 4f electrons held in the core, so their levels are left out of the gap.", "check_against_measurements": "This method missed its check: for six elements, differences between mean shifts were 0.32 V off, where 0.25 was allowed and predicting no change gives 0.44. That supports a large change's direction, and not its size. The other quantities are unchecked. Measured with Dy alone, in other stacks: about −0.25 V from a 1 nm cap, of which an unknown share reached the interface (Van Elshocht et al., Journal of Vacuum Science and Technology B 27, 209, 2009). No measured shift was compared for Pr.", "limits": "There is no silicon channel, gate metal or fixed charge, and the layer was put at the interface by hand. The potentials have no explicit long-range electrostatics. PET-MAD's energies favour large dipoles more than r²SCAN's do, so it probably exaggerates differences between layers. The slab's free faces can set its gap. The melt's height is fixed by an assumed volume for each oxide, which the added thickness mostly repeats.", "note": "This is one small glass. Its step scatters from glass to glass by 0.6 to 1.2 V, depending on the layer, so only the mean of many is a prediction. A state's shares are as our DFT code divides it among the atoms, and another division would give other shares.", "caution": "Some of these results are doubtful; see the notes after them.", "zero_of_the_shifts": "The blank only adds HfO₂ to HfO₂, which should shift nothing, yet its vacuum step lies 0.26 ± 0.05 V from that of the stack with no layer, for an unknown cause. So the zero of these shifts is unsure by about that much, and those from the blank were mostly more negative than the measured ones.", "threshold_shift_of_all_cells_V": {"mean": -0.549, "standard_error": 0.068, "cells": 128, "mean_from_the_stack_with_no_layer": -0.284}, "r2SCAN": {"vacuum_step_hafnia_less_silica_eV": 0.127, "slab_gap_eV": 4.407, "highest_filled_state_shares": {"Si": 0.01, "O": 0.95, "Hf": 0.0, "Pr": 0.01, "Dy": 0.03}, "lowest_empty_state_shares": {"Si": 0.01, "O": 0.49, "Hf": 0.46, "Pr": 0.01, "Dy": 0.03}, "threshold_shift_V": -0.523, "largest_force_left_eV_per_angstrom": 0.176, "dopants": {"Dy": {"effective_coordination_number": 4.59, "oxygen_bond_angstrom": 2.219, "share_of_its_oxygens_on_Si": 0.67, "share_of_its_oxygens_on_Hf": 0.33}, "Pr": {"effective_coordination_number": 7.19, "oxygen_bond_angstrom": 2.508, "share_of_its_oxygens_on_Si": 0.5, "share_of_its_oxygens_on_Hf": 0.5}}, "Si_O_Si_bridges": 40, "oxygens_on_one_Si": 16, "O_O_bonds": 0}, "structure_from_the_learned_potentials": {"cell_angstrom": [10.5, 10.5, 30.0], "elements": "Si O O Si Si Si Si O O Si Si O Si O O O O O O Si O O Si O O O O Si O Si O Si O O O O O O Si O O O Si O Si O Si Si O Si O Si Si O O Si O O O O O O O Si O Si O O O O O O O O O O Hf O O O O O O Hf Hf O Hf Hf Hf Hf O Hf O O Hf Hf Hf O O O O O O Hf Hf O O O O O O O Hf O O Hf O O O O O Hf O Hf O O O O O O O Hf O Hf O Hf Hf O O O Hf O Hf Hf O O Pr O O O Dy O O Pr O O Pr O Dy O Dy Dy O Pr", "tags": "11100111110010101000110110011010100010101011100001110010100110110111010111121121121111111211121121112122112111212211122121112212122112112111221111111111111111111111", "positions_angstrom": [[7.349, 1.045, 12.868], [4.914, 4.972, 10.321], [4.313, 7.471, 10.407], [3.596, 3.694, 6.491], [5.059, 10.08, 8.311], [8.422, 6.806, 13.364], [1.986, 2.428, 14.373], [8.008, 0.591, 11.399], [1.236, 5.204, 17.072], [3.808, 6.054, 10.897], [6.963, 6.134, 8.079], [6.933, 4.547, 8.369], [9.204, 10.157, 10.881], [4.485, 0.013, 5.101], [0.733, 2.093, 13.306], [4.47, 0.942, 7.615], [7.117, 10.282, 13.842], [0.477, 1.61, 7.758], [4.698, 9.013, 7.163], [1.615, 8.083, 6.95], [3.831, 5.734, 12.476], [10.35, 5.946, 9.247], [4.222, 6.594, 6.444], [1.199, 1.711, 10.876], [8.189, 3.668, 10.648], [10.227, 4.294, 7.1], [6.672, 10.283, 8.478], [4.843, 8.834, 11.065], [5.857, 1.683, 12.64], [5.058, 1.201, 6.098], [9.01, 5.344, 13.84], [3.952, 9.093, 5.7], [9.945, 0.148, 9.556], [4.401, 7.62, 5.163], [2.312, 8.982, 5.741], [0.42, 6.954, 6.878], [2.423, 5.848, 10.097], [8.428, 6.353, 7.376], [4.53, 3.589, 9.54], [5.656, 6.439, 7.186], [0.641, 6.935, 11.69], [4.059, 3.789, 8.039], [1.713, 3.179, 10.452], [3.338, 3.067, 10.565], [7.338, 3.287, 9.355], [4.502, 2.638, 5.647], [7.608, 0.792, 7.579], [0.862, 3.185, 7.575], [8.03, 2.126, 8.45], [7.56, 7.717, 10.731], [10.351, 10.255, 12.072], [0.858, 5.879, 10.539], [9.959, 5.845, 7.617], [2.048, 3.235, 6.475], [8.884, 8.613, 10.573], [10.395, 0.1, 8.012], [7.007, 7.046, 9.392], [1.39, 3.783, 9.002], [3.802, 5.15, 5.843], [4.495, 9.886, 9.834], [5.645, 0.265, 16.178], [8.996, 0.065, 7.15], [0.583, 8.987, 15.446], [2.16, 5.151, 15.727], [0.916, 9.347, 7.751], [1.06, 0.845, 12.258], [5.838, 2.684, 9.768], [6.444, 8.746, 11.242], [6.688, 1.162, 6.263], [3.402, 2.526, 13.601], [2.917, 7.122, 7.359], [0.953, 1.463, 17.966], [6.088, 3.506, 20.369], [7.56, 8.872, 18.595], [0.719, 8.675, 20.304], [6.613, 0.414, 24.899], [2.678, 1.517, 19.322], [2.093, 1.237, 15.427], [8.543, 6.191, 23.259], [1.15, 1.035, 20.688], [9.027, 4.198, 17.643], [9.807, 4.15, 22.518], [2.992, 10.329, 18.247], [6.229, 1.575, 17.585], [0.582, 7.266, 16.67], [9.159, 5.199, 20.21], [2.64, 8.769, 19.721], [5.262, 6.778, 20.259], [0.099, 2.499, 21.562], [5.141, 5.991, 23.769], [8.981, 7.73, 21.085], [5.423, 2.563, 21.997], [7.888, 6.568, 11.831], [3.454, 9.582, 23.727], [6.908, 10.161, 20.074], [10.128, 6.072, 21.943], [7.48, 7.769, 22.553], [6.428, 5.733, 18.985], [1.902, 8.259, 17.733], [3.829, 5.312, 20.058], [6.525, 4.992, 24.743], [1.454, 3.75, 20.06], [0.245, 7.692, 23.023], [5.373, 10.033, 23.709], [0.078, 4.646, 18.779], [4.359, 7.949, 18.855], [7.287, 2.857, 22.809], [6.121, 6.191, 22.029], [5.89, 4.749, 14.339], [3.333, 10.412, 20.72], [1.865, 2.654, 22.644], [3.415, 7.734, 21.336], [2.617, 0.726, 22.471], [5.939, 8.061, 23.879], [7.443, 1.622, 19.266], [9.398, 8.288, 19.069], [4.149, 2.374, 18.068], [6.258, 0.446, 22.092], [4.499, 4.278, 22.746], [9.584, 2.765, 19.755], [3.387, 6.722, 24.271], [2.818, 4.294, 21.552], [2.169, 10.388, 12.854], [9.469, 1.05, 18.508], [8.422, 9.448, 23.17], [9.766, 0.982, 22.614], [8.205, 1.008, 16.944], [8.778, 2.578, 24.848], [1.602, 3.899, 14.884], [1.714, 5.817, 22.236], [4.334, 1.468, 23.295], [1.582, 10.221, 16.733], [5.806, 7.904, 16.307], [8.055, 1.106, 23.73], [3.709, 5.199, 16.148], [10.111, 9.481, 21.925], [8.179, 4.233, 23.944], [10.176, 9.689, 17.79], [9.067, 7.246, 16.68], [3.701, 2.449, 20.849], [2.337, 7.85, 23.027], [1.332, 9.781, 22.775], [7.669, 3.967, 19.346], [4.708, 9.222, 17.247], [9.044, 10.245, 20.173], [4.302, 8.901, 12.58], [4.829, 6.867, 14.438], [1.713, 6.559, 14.988], [6.522, 3.595, 17.46], [9.394, 8.044, 13.622], [9.363, 3.688, 12.453], [0.828, 4.305, 11.307], [6.308, 8.483, 21.012], [4.388, 0.262, 14.044], [0.067, 6.654, 18.7], [8.293, 2.216, 13.461], [7.707, 5.207, 15.946], [3.367, 9.352, 15.749], [0.975, 8.346, 13.323], [5.499, 0.038, 18.755], [4.582, 4.456, 18.145], [5.028, 3.71, 12.735], [7.18, 7.131, 14.35], [7.972, 9.221, 15.742]]}, "structure_after_r2SCAN": {"cell_angstrom": [10.5, 10.5, 30.0], "elements": "Si O O Si Si Si Si O O Si Si O Si O O O O O O Si O O Si O O O O Si O Si O Si O O O O O O Si O O O Si O Si O Si Si O Si O Si Si O O Si O O O O O O O Si O Si O O O O O O O O O O Hf O O O O O O Hf Hf O Hf Hf Hf Hf O Hf O O Hf Hf Hf O O O O O O Hf Hf O O O O O O O Hf O O Hf O O O O O Hf O Hf O O O O O O O Hf O Hf O Hf Hf O O O Hf O Hf Hf O O Pr O O O Dy O O Pr O O Pr O Dy O Dy Dy O Pr", "tags": "11100111110010101000110110011010100010101011100001110010100110110111010111121121121111111211121121112122112111212211122121112212122112112111221111111111111111111111", "positions_angstrom": [[7.112, 1.233, 12.688], [4.813, 5.016, 10.323], [4.219, 7.529, 10.285], [3.596, 3.694, 6.491], [5.059, 10.08, 8.311], [8.1, 6.943, 13.381], [1.747, 2.609, 14.324], [7.763, 0.68, 11.24], [0.761, 5.491, 16.898], [3.695, 6.132, 10.808], [6.963, 6.134, 8.079], [6.933, 4.547, 8.369], [9.013, 10.261, 10.824], [4.485, 0.013, 5.101], [0.512, 2.239, 13.256], [4.47, 0.942, 7.615], [6.767, 10.489, 13.656], [0.477, 1.61, 7.758], [4.698, 9.013, 7.163], [1.615, 8.083, 6.95], [3.639, 5.911, 12.397], [10.276, 5.95, 9.241], [4.222, 6.594, 6.444], [1.094, 1.761, 10.848], [8.178, 3.713, 10.634], [10.227, 4.294, 7.1], [6.672, 10.283, 8.478], [4.742, 8.863, 11.009], [5.649, 1.948, 12.515], [5.058, 1.201, 6.098], [8.572, 5.504, 14.014], [3.952, 9.093, 5.7], [9.897, 0.154, 9.543], [4.401, 7.62, 5.163], [2.312, 8.982, 5.741], [0.42, 6.954, 6.878], [2.303, 5.928, 10.035], [8.428, 6.353, 7.376], [4.49, 3.601, 9.562], [5.656, 6.439, 7.186], [0.487, 6.964, 11.677], [4.059, 3.789, 8.039], [1.645, 3.22, 10.471], [3.275, 3.097, 10.577], [7.322, 3.292, 9.358], [4.502, 2.638, 5.647], [7.608, 0.792, 7.579], [0.862, 3.185, 7.575], [8.03, 2.126, 8.45], [7.474, 7.737, 10.719], [10.082, 10.422, 12.077], [0.762, 5.912, 10.54], [9.959, 5.845, 7.617], [2.048, 3.235, 6.475], [8.753, 8.694, 10.574], [10.395, 0.1, 8.012], [6.96, 7.083, 9.359], [1.39, 3.783, 9.002], [3.802, 5.15, 5.843], [4.454, 9.947, 9.809], [5.234, 0.492, 15.968], [8.996, 0.065, 7.15], [0.207, 9.278, 15.286], [1.737, 5.414, 15.593], [0.916, 9.347, 7.751], [0.827, 0.967, 12.242], [5.811, 2.714, 9.744], [6.322, 8.71, 11.254], [6.688, 1.162, 6.263], [3.17, 2.716, 13.569], [2.917, 7.122, 7.359], [0.453, 1.8, 17.775], [5.506, 3.894, 20.118], [7.065, 9.26, 18.386], [0.214, 9.121, 20.047], [6.087, 0.823, 24.673], [2.224, 1.818, 19.104], [1.872, 1.392, 15.351], [8.017, 6.599, 23.033], [0.656, 1.46, 20.476], [8.495, 4.581, 17.468], [9.281, 4.559, 22.292], [2.547, 10.633, 17.971], [5.706, 1.889, 17.369], [0.144, 7.549, 16.476], [8.601, 5.6, 19.989], [2.153, 9.112, 19.501], [4.779, 7.122, 20.035], [-0.417, 2.91, 21.353], [4.615, 6.4, 23.542], [8.466, 8.131, 20.85], [4.884, 2.99, 21.788], [7.795, 6.568, 11.8], [2.928, 9.991, 23.501], [6.399, 10.541, 19.875], [9.6, 6.475, 21.722], [6.954, 8.178, 22.327], [5.933, 6.093, 18.72], [1.376, 8.63, 17.527], [3.333, 5.687, 19.884], [6.0, 5.401, 24.517], [0.878, 4.19, 19.912], [-0.28, 8.1, 22.797], [4.847, 10.442, 23.482], [-0.455, 5.024, 18.596], [3.826, 8.233, 18.62], [6.761, 3.266, 22.583], [5.612, 6.577, 21.807], [5.496, 5.053, 14.434], [2.813, 10.767, 20.479], [1.339, 3.062, 22.418], [2.909, 8.117, 21.125], [2.092, 1.134, 22.245], [5.413, 8.47, 23.653], [6.92, 2.002, 19.051], [8.918, 8.634, 18.834], [3.645, 2.672, 17.839], [5.733, 0.855, 21.866], [3.973, 4.686, 22.52], [9.05, 3.146, 19.554], [2.861, 7.131, 24.045], [2.269, 4.7, 21.354], [1.933, 10.496, 12.816], [8.935, 1.435, 18.307], [7.896, 9.857, 22.944], [9.24, 1.391, 22.388], [7.691, 1.356, 16.746], [8.252, 2.986, 24.622], [1.294, 4.075, 14.809], [1.188, 6.225, 22.01], [3.808, 1.877, 23.069], [1.001, 10.558, 16.645], [5.598, 8.033, 16.295], [7.53, 1.515, 23.503], [3.265, 5.554, 16.054], [9.592, 9.896, 21.7], [7.654, 4.642, 23.718], [9.61, 10.103, 17.539], [8.646, 7.673, 16.672], [3.161, 2.82, 20.629], [1.811, 8.258, 22.8], [0.806, 10.189, 22.549], [7.158, 4.278, 19.15], [4.372, 9.397, 17.017], [8.532, 10.638, 19.942], [4.107, 8.998, 12.474], [4.388, 7.232, 14.329], [1.286, 6.781, 14.795], [5.998, 3.911, 17.311], [9.132, 8.143, 13.582], [9.18, 3.931, 12.538], [0.746, 4.354, 11.304], [5.782, 8.859, 20.776], [4.145, 0.443, 13.837], [-0.326, 7.015, 18.561], [8.146, 2.315, 13.287], [7.028, 5.832, 16.078], [3.276, 9.192, 15.366], [0.7, 8.495, 13.243], [4.998, 0.368, 18.55], [4.081, 4.75, 18.023], [4.809, 3.96, 12.823], [6.776, 7.456, 14.151], [7.58, 9.577, 15.633]]}, "notes_on_the_results": {"known_limit": "Where our DFT code holds a lanthanide's 4f shell in the core, it uses pslibrary's PAW files with an added f projector. That projector was set by agreement with VASP, so a repeat in VASP isn't wholly independent. "}, "run_times": ["melt and quench of 2 cells with the learned potential PET-MAD, 64 runs (164 atoms): 3,172 to 6,674 s each on 4 vCPUs (AMD EPYC, Intel Xeon).", "r²SCAN relaxation in our DFT code, 128 runs (164 atoms): 151 to 1,107 s each on 16 vCPUs (AMD EPYC, Intel Xeon).", "HSE06 single point in our DFT code, 4 runs (164 atoms): 592 to 872 s each on 16 vCPUs (AMD EPYC, Intel Xeon)."]}